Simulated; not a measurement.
{"material": "Fm-3m ZrB₁₂(100) on R32 Ni₃S₂(21-31)", "family": "joints between two conductors", "design": {"substrate": "Ni3S2", "film": "ZrB12", "fit": 1}, "method": "One abrupt interface between two stoichiometric slabs in vacuum, at 0 K, with the film strained to the substrate. Indices are on the axes of each space group's standard setting. Each crystal was relaxed beforehand in r²SCAN+rVV10 in VASP. The learned potential PET-MAD ranked its faces and endings, and with D3 chose the arrangement, and but for magnetic metals and some other magnets set the film's thinning and inner displacements and each slab's far face, which DFT holds as they are. r²SCAN+rVV10 in our DFT code (PAW, 480 eV, dipole correction) relaxed up to 6 Å on each side of the interface, and the same atoms of each slab alone, for up to three pairs of endings. The values are those of the pair with the highest work of separation less the cost of its two cuts, which is the potential's less what the bare slabs gain in DFT.", "check_against_measurements": {"summary": "The works were compared with published values for 30 pairs. The 6 pairs of solid elements, whose values rest on estimated surface energies, were 0.27 J/m² off (root mean square), but the 24 of a metal on a carbide, nitride or boride, mostly measured as liquid drops and then raised by 28% (the median by which the solid metals' calculated surface energies exceed their liquids' measured surface tensions), were 1.3 J/m² too high on average, and their differences hardly beat predicting none (1.15 against 1.26 J/m²). The work functions of 41 faces, nearly all of elements, were 0.31 eV off, and 0.11 eV too low on average. Works between other compounds, and the distance, are unchecked. About a fifth of the library was added after this comparison: most of its magnets, ordered alloys and semimetals, every crystal of over 24 atoms, and those with Pr, Nd or a noble gas.", "properties": {"work of separation": {"bar": "missed, with an error in a change of 1.18 J/m², against a bar of 0.45 and 1.44 for predicting no change", "least_change_taken_as_resolved": "1.45 J/m²"}, "contact potential": {"bar": "missed, with an error in a change of 0.41 eV, against a bar of 0.30 and 0.82 for predicting no change", "least_change_taken_as_resolved": "0.45 eV"}}}, "warnings": ["Nothing tests how far the two crystals would react in time, or whether this interface could be grown. Other faces, endings or oxygen contents can give very different values."], "caution": "Some of these results are doubtful; see the notes after them.", "substrate": {"formula": "Ni3S2", "space_group": "R32", "lattice_lengths_A": [5.659, 5.659, 7.032], "face": "(21-31)", "cells_in_the_ending": 1, "outer_planes_before_relaxing": "S, Ni₂S at 0.9 Å, Ni at 1.4 Å, S at 1.8 Å", "on_the_relaxed_bare_face": "each element's outermost atom lies at a depth of 0.0 Å for S and 0.8 Å for Ni", "bare_work_function_eV": 5.33}, "film": {"formula": "ZrB12", "space_group": "Fm-3m", "lattice_lengths_A": [7.388, 7.388, 7.388], "face": "(100)", "cells_in_the_ending": 1, "outer_planes_before_relaxing": "ZrB₄, B₄ at 1.3 Å, B₄ at 2.4 Å", "on_the_relaxed_bare_face": "each element's outermost atom lies at a depth of 0.0 Å for B and 0.5 Å for Zr", "note": "The lattice lengths are the unstrained crystal's, and the bare levels the strained film's.", "bare_work_function_eV": 4.18}, "fit": "4 cells of ZrB₁₂(100) on 3 of Ni₃S₂(21-31), with [01-1] along [01-1-4], in 108.9 Å² and 261 atoms; the film is strained by +5.0% and −5.0% in the plane and +0.2% along its normal", "values": {"work_of_separation_J_per_m2": 2.05, "shortest_distance_across_A": 1.91, "contact_potential_eV": -1.15}, "standard_errors": {}, "definitions": {"work_of_separation_J_per_m2": "The energy to part the interface into two relaxed slabs, with the film still strained.", "shortest_distance_across_A": "The shortest distance between an atom of the substrate and one of the film.", "contact_potential_eV": "The film's work function less the substrate's, on the bare faces that join."}, "search": ["the learned potential PET-MAD, with D3's dispersion, relaxed 32 placings of 2 pairs of endings, and has a work of separation of 2.35 J/m² for this one", "Ni₃S₂ ends, before relaxing and in one cell of its face, in S, Ni₂S at 0.9 Å, Ni at 1.4 Å, S at 1.8 Å", "ZrB₁₂ ends, before relaxing and in one cell of its face, in ZrB₄, B₄ at 1.3 Å, B₄ at 2.4 Å"], "other_endings": ["in the same DFT with ZrB₁₂ ending in B₄, B₄ at 1.2 Å, ZrB₄ at 2.4 Å, which ranks 0.52 J/m² behind: contact potential −0.45 eV and work of separation 1.51 J/m², with a bare work function of 4.88 eV for ZrB₁₂ and B–S nearest across (its joined cell's furthest atom, of Ni, moved 1.87 Å; less sure, for a rearranged joined cell and the start of a reaction or of mixing)"], "bonding": "shortest distance across 1.91 Å (B–S, the film's atom first); contacts within 1.17 times their covalent radii and 0.7 Å of both atoms' shortest: B–S 2.8 per nm² at 1.91–1.99 Å, B–Ni 18.4 per nm² at 1.91–2.23 Å, Zr–S 2.8 per nm² at 2.51–2.78 Å, Zr–Ni 1.8 per nm² at 2.64–3.06 Å", "structure": {"cell_A": [[4.138, 9.026, 0.0], [-7.926, 9.026, 0.0], [0.0, 0.0, 38.4]], "symbols": "Ni Ni S Ni S Ni Ni S Ni S Ni Ni S Ni S Ni Ni S Ni S Ni Ni S Ni S Ni Ni S Ni S Ni Ni S Ni S Ni Ni S Ni S Ni Ni S Ni S Ni Ni S Ni S Ni Ni S Ni S Ni Ni S Ni S Ni Ni S Ni S Ni Ni S Ni S Ni Ni S Ni S Ni Ni S Ni S Ni Ni S Ni S Ni Ni S Ni S Ni Ni S Ni S Ni Ni S Ni S Ni Ni S Ni S B B B B B B B B Zr B B B B B B B B B B B B Zr B B B B B B B B B B B B Zr B B B B B B B B B B B B Zr B B B B B B B B B B B B Zr B B B B B B B B B B B B Zr B B B B B B B B B B B B Zr B B B B B B B B B B B B Zr B B B B B B B B B B B B Zr B B B B B B B B B B B B Zr B B B B B B B B B B B B Zr B B B B B B B B B B B B Zr B B B B", "substrate_atoms": 105, "positions_from_the_learned_potential_A": [[-4.96, 7.12, 8.44], [-2.82, 14.61, 8.48], [-2.82, 16.59, 7.6], [-3.76, 12.22, 9.08], [-0.85, 13.97, 9.06], [-0.88, 9.76, 9.44], [-6.94, 8.29, 9.7], [-2.86, 10.52, 9.81], [-3.87, 15.28, 10.67], [-5.08, 8.02, 10.83], [-0.8, 13.14, 11.21], [-2.79, 11.75, 11.65], [-2.72, 13.95, 11.84], [-3.83, 9.56, 11.71], [-0.8, 11.33, 12.59], [-4.92, 7.72, 13.03], [-2.77, 15.36, 13.49], [-6.92, 8.59, 13.5], [-3.83, 13.13, 13.52], [-4.93, 5.91, 14.35], [-0.87, 11.33, 14.86], [-2.86, 9.95, 15.32], [-2.89, 12.19, 15.36], [-3.8, 16.73, 15.32], [-0.83, 9.57, 16.2], [-4.97, 5.84, 16.56], [-2.8, 13.52, 17.24], [-2.82, 15.71, 17.0], [-3.95, 11.3, 17.15], [-0.77, 13.19, 18.0], [-1.2, 10.19, 19.29], [-2.78, 16.04, 19.23], [-3.34, 10.36, 19.1], [-3.62, 13.49, 19.86], [-4.78, 7.55, 19.42], [3.08, 7.12, 8.44], [1.08, 5.58, 8.48], [1.08, 7.57, 7.6], [0.14, 3.19, 9.08], [-4.87, 13.97, 9.06], [-4.9, 9.76, 9.44], [1.1, 8.29, 9.7], [-6.88, 10.52, 9.81], [0.03, 6.25, 10.67], [2.96, 8.02, 10.83], [-4.82, 13.14, 11.21], [1.11, 2.73, 11.65], [1.18, 4.92, 11.84], [0.08, 0.54, 11.71], [-4.82, 11.33, 12.59], [3.12, 7.72, 13.03], [1.13, 6.33, 13.49], [1.13, 8.59, 13.5], [0.08, 4.1, 13.52], [-4.8, 14.94, 14.39], [-4.9, 11.34, 14.83], [-6.9, 9.95, 15.26], [1.02, 3.17, 15.34], [0.12, 7.7, 15.35], [-4.9, 9.5, 16.06], [-4.84, 14.83, 16.63], [1.05, 4.47, 17.31], [1.11, 6.63, 17.03], [-0.06, 2.2, 17.14], [-4.81, 13.13, 18.05], [-5.2, 9.34, 18.17], [1.01, 7.07, 19.26], [-6.89, 10.49, 18.84], [-0.34, 4.88, 19.64], [3.03, 7.84, 19.28], [-0.94, 7.12, 8.44], [-2.94, 5.58, 8.48], [-2.94, 7.57, 7.6], [0.26, 12.22, 9.08], [-0.97, 4.95, 9.06], [3.14, 9.76, 9.44], [-2.92, 8.29, 9.7], [1.16, 10.52, 9.81], [-3.99, 6.25, 10.67], [-1.06, 8.02, 10.83], [-0.92, 4.12, 11.21], [1.23, 11.75, 11.65], [-2.84, 4.92, 11.84], [0.19, 9.56, 11.71], [-0.92, 2.31, 12.59], [-0.9, 7.72, 13.03], [-2.89, 6.33, 13.49], [-2.89, 8.59, 13.5], [0.19, 13.13, 13.52], [-0.88, 5.93, 14.38], [-0.99, 2.29, 14.83], [1.15, 9.94, 15.32], [1.13, 12.17, 15.29], [-3.91, 7.69, 15.26], [3.15, 9.52, 16.13], [-0.92, 5.83, 16.62], [-2.97, 4.51, 17.03], [-2.93, 6.68, 16.89], [0.07, 11.27, 17.26], [-1.05, 4.0, 17.87], [3.1, 10.04, 19.48], [-2.98, 8.27, 18.35], [1.06, 10.82, 19.38], [-0.94, 14.34, 19.91], [-0.93, 8.01, 19.04], [2.65, 7.29, 30.79], [0.87, 11.5, 30.8], [0.4, 1.15, 30.72], [-1.01, 8.61, 30.73], [2.08, 8.54, 29.96], [1.45, 10.25, 29.97], [3.15, 9.87, 29.75], [0.37, 8.93, 29.77], [-4.69, 15.04, 28.28], [3.44, 8.62, 28.54], [0.1, 10.17, 28.54], [1.1, 7.87, 28.54], [2.41, 10.94, 28.54], [1.28, 10.57, 27.27], [2.25, 8.22, 27.27], [0.59, 9.0, 27.25], [2.94, 9.8, 27.26], [0.78, 11.63, 26.05], [2.75, 7.17, 26.06], [-0.57, 8.67, 26.05], [-0.04, 1.1, 26.06], [1.91, 9.37, 24.84], [-0.08, 7.58, 24.78], [1.52, 6.81, 24.82], [-7.45, 9.02, 24.79], [-4.02, 16.59, 24.82], [2.72, 7.22, 23.57], [0.79, 11.58, 23.56], [-0.02, 1.08, 23.5], [-0.62, 8.73, 23.48], [2.2, 8.27, 22.28], [1.32, 10.53, 22.29], [3.01, 9.82, 22.2], [0.44, 9.0, 22.13], [-4.92, 15.19, 21.4], [3.51, 8.55, 21.06], [0.03, 10.31, 21.03], [0.94, 7.67, 21.19], [-1.56, 2.09, 21.1], [0.58, 2.78, 30.79], [-1.2, 6.98, 30.8], [2.47, 5.66, 30.72], [-3.08, 4.1, 30.73], [0.01, 4.03, 29.96], [-0.62, 5.74, 29.97], [1.08, 5.36, 29.75], [-1.7, 4.41, 29.77], [-6.76, 10.53, 28.28], [1.37, 4.1, 28.54], [-1.97, 5.66, 28.54], [-0.97, 3.36, 28.54], [0.34, 6.42, 28.54], [-0.79, 6.06, 27.27], [0.18, 3.71, 27.27], [-1.48, 4.49, 27.25], [0.87, 5.28, 27.26], [-1.29, 7.11, 26.05], [0.68, 2.66, 26.06], [-2.64, 4.16, 26.05], [2.03, 5.61, 26.06], [-0.41, 4.96, 24.72], [-2.15, 2.96, 24.81], [-0.52, 2.24, 24.79], [-5.29, 13.48, 24.78], [-6.0, 12.02, 24.78], [0.72, 2.63, 23.56], [-1.32, 7.16, 23.55], [2.03, 5.63, 23.63], [-2.66, 4.14, 23.6], [0.16, 3.71, 22.43], [-0.78, 6.1, 22.39], [0.86, 5.29, 22.5], [-1.46, 4.5, 22.5], [-6.73, 10.47, 21.35], [1.13, 4.32, 21.1], [-1.78, 5.47, 21.1], [-0.98, 3.66, 21.08], [0.41, 6.05, 21.03], [-4.41, 5.04, 30.79], [-6.2, 9.24, 30.8], [-2.53, 7.92, 30.72], [-3.94, 15.38, 30.73], [-4.99, 6.29, 29.96], [-5.61, 8.0, 29.97], [-3.91, 7.61, 29.75], [-2.56, 15.7, 29.77], [0.31, 12.78, 28.28], [-3.63, 6.36, 28.54], [-2.83, 16.94, 28.54], [-1.83, 14.64, 28.54], [-4.65, 8.68, 28.54], [-5.79, 8.31, 27.27], [-4.82, 5.97, 27.27], [-2.34, 15.77, 27.25], [-4.12, 7.54, 27.26], [-6.29, 9.37, 26.05], [-0.18, 13.94, 26.06], [-3.5, 15.44, 26.05], [-2.97, 7.87, 26.06], [-5.31, 7.16, 24.87], [-3.05, 14.22, 24.78], [-1.38, 13.55, 24.78], [-2.48, 6.74, 24.8], [-3.22, 5.3, 24.78], [-0.22, 13.89, 23.46], [-6.24, 9.36, 23.52], [-3.03, 7.84, 23.55], [-3.51, 15.47, 23.6], [-4.88, 5.78, 22.06], [-5.77, 8.26, 22.29], [-4.09, 7.43, 22.26], [-2.35, 15.72, 22.42], [0.55, 12.68, 21.38], [-3.46, 6.17, 21.12], [-2.88, 16.79, 21.16], [-2.48, 14.93, 20.92], [-4.64, 8.57, 21.03], [-2.34, 9.55, 30.79], [-4.13, 13.75, 30.8], [-0.46, 12.43, 30.72], [-6.01, 10.87, 30.73], [-2.92, 10.8, 29.96], [-3.54, 12.51, 29.97], [-1.84, 12.13, 29.75], [-4.63, 11.18, 29.77], [-1.76, 8.27, 28.28], [-1.56, 10.87, 28.54], [-4.9, 12.43, 28.54], [-3.9, 10.13, 28.54], [-2.59, 13.19, 28.54], [-3.72, 12.83, 27.27], [-2.75, 10.48, 27.27], [-4.41, 11.26, 27.25], [-2.05, 12.05, 27.26], [-4.22, 13.88, 26.05], [-2.25, 9.43, 26.06], [-5.57, 10.93, 26.05], [-0.9, 12.38, 26.06], [-3.22, 11.63, 24.96], [-5.06, 9.8, 24.78], [-3.47, 9.05, 24.79], [-0.41, 11.24, 24.81], [-1.13, 9.8, 24.78], [-2.32, 9.45, 23.49], [-4.2, 13.91, 23.44], [-0.92, 12.33, 23.55], [-5.51, 10.95, 23.46], [-2.78, 10.48, 22.18], [-3.7, 13.0, 22.0], [-2.14, 12.07, 22.37], [-4.47, 11.33, 22.09], [-1.88, 8.28, 21.35], [-1.49, 11.13, 21.08], [-5.13, 12.63, 21.04], [-3.96, 10.08, 20.93], [-2.03, 12.9, 20.88]], "relaxed_positions_A": [[-4.96, 7.12, 8.44], [-2.82, 14.61, 8.48], [-2.82, 16.59, 7.6], [-3.76, 12.22, 9.08], [-0.85, 13.97, 9.06], [-0.88, 9.76, 9.44], [-6.94, 8.29, 9.7], [-2.86, 10.52, 9.81], [-3.87, 15.28, 10.67], [-5.08, 8.02, 10.83], [-0.8, 13.14, 11.21], [-2.79, 11.75, 11.65], [-2.72, 13.95, 11.84], [-3.83, 9.56, 11.71], [-0.8, 11.33, 12.59], [-4.92, 7.72, 13.03], [-2.77, 15.36, 13.49], [-6.92, 8.59, 13.5], [-3.83, 13.13, 13.52], [-4.94, 5.92, 14.37], [-0.88, 11.34, 14.83], [-2.85, 9.94, 15.32], [-2.87, 12.19, 15.38], [-3.82, 16.72, 15.33], [-0.83, 9.59, 16.17], [-4.97, 5.87, 16.59], [-2.81, 13.55, 17.31], [-2.82, 15.73, 17.02], [-3.9, 11.3, 17.18], [-0.75, 13.22, 18.02], [-1.02, 10.41, 19.41], [-2.9, 15.92, 19.29], [-3.23, 10.3, 19.12], [-3.67, 13.5, 19.91], [-4.95, 7.62, 19.43], [3.08, 7.12, 8.44], [1.08, 5.58, 8.48], [1.08, 7.57, 7.6], [0.14, 3.19, 9.08], [-4.87, 13.97, 9.06], [-4.9, 9.76, 9.44], [1.1, 8.29, 9.7], [-6.88, 10.52, 9.81], [0.03, 6.25, 10.67], [2.96, 8.02, 10.83], [-4.82, 13.14, 11.21], [1.11, 2.73, 11.65], [1.18, 4.92, 11.84], [0.08, 0.54, 11.71], [-4.82, 11.33, 12.59], [3.12, 7.72, 13.03], [1.13, 6.33, 13.49], [1.13, 8.59, 13.5], [0.08, 4.1, 13.52], [-4.81, 14.94, 14.42], [-4.9, 11.35, 14.83], [-6.9, 9.94, 15.24], [1.03, 3.16, 15.34], [0.12, 7.7, 15.35], [-4.89, 9.53, 16.07], [-4.84, 14.86, 16.69], [1.06, 4.47, 17.31], [1.09, 6.65, 17.08], [-0.04, 2.22, 17.09], [-4.81, 13.09, 18.07], [-5.16, 9.41, 18.19], [0.89, 7.06, 19.33], [-6.93, 10.47, 18.84], [-0.39, 4.87, 19.66], [2.95, 7.86, 19.3], [-0.94, 7.12, 8.44], [-2.94, 5.58, 8.48], [-2.94, 7.57, 7.6], [0.26, 12.22, 9.08], [-0.97, 4.95, 9.06], [3.14, 9.76, 9.44], [-2.92, 8.29, 9.7], [1.16, 10.52, 9.81], [-3.99, 6.25, 10.67], [-1.06, 8.02, 10.83], [-0.92, 4.12, 11.21], [1.23, 11.75, 11.65], [-2.84, 4.92, 11.84], [0.19, 9.56, 11.71], [-0.92, 2.31, 12.59], [-0.9, 7.72, 13.03], [-2.89, 6.33, 13.49], [-2.89, 8.59, 13.5], [0.19, 13.13, 13.52], [-0.89, 5.93, 14.41], [-0.99, 2.3, 14.8], [1.15, 9.94, 15.29], [1.13, 12.17, 15.3], [-3.91, 7.7, 15.27], [3.14, 9.53, 16.11], [-0.92, 5.85, 16.66], [-2.97, 4.54, 17.04], [-2.93, 6.7, 16.94], [0.09, 11.32, 17.18], [-1.03, 3.99, 17.85], [3.06, 10.02, 19.5], [-3.03, 8.17, 18.5], [1.11, 10.96, 19.29], [-1.01, 14.34, 19.97], [-0.93, 8.23, 18.97], [2.58, 7.32, 30.86], [0.79, 11.52, 30.87], [0.33, 1.17, 30.79], [-1.09, 8.64, 30.8], [2.0, 8.57, 30.03], [1.38, 10.28, 30.03], [3.08, 9.89, 29.81], [0.3, 8.95, 29.83], [-4.76, 15.06, 28.35], [3.36, 8.64, 28.6], [0.03, 10.2, 28.61], [1.02, 7.89, 28.6], [2.34, 10.96, 28.61], [1.21, 10.59, 27.33], [2.18, 8.25, 27.34], [0.52, 9.02, 27.31], [2.87, 9.82, 27.33], [0.71, 11.65, 26.12], [2.67, 7.19, 26.12], [-0.65, 8.7, 26.12], [-0.11, 1.12, 26.12], [1.73, 9.42, 24.91], [-0.17, 7.58, 24.84], [1.46, 6.82, 24.88], [-7.52, 9.04, 24.84], [-4.08, 16.62, 24.88], [2.68, 7.22, 23.63], [0.71, 11.63, 23.61], [-0.12, 1.09, 23.55], [-0.68, 8.75, 23.57], [2.15, 8.25, 22.34], [1.24, 10.59, 22.33], [2.92, 9.83, 22.23], [0.38, 9.01, 22.24], [-5.03, 15.19, 21.4], [3.44, 8.53, 21.11], [-0.09, 10.32, 21.22], [0.85, 7.67, 21.32], [-1.68, 2.09, 21.12], [0.51, 2.81, 30.86], [-1.28, 7.01, 30.87], [2.39, 5.69, 30.79], [-3.15, 4.13, 30.8], [-0.07, 4.05, 30.03], [-0.69, 5.77, 30.03], [1.01, 5.38, 29.81], [-1.77, 4.44, 29.83], [-6.83, 10.55, 28.35], [1.29, 4.13, 28.6], [-2.04, 5.68, 28.61], [-1.04, 3.38, 28.6], [0.27, 6.45, 28.61], [-0.86, 6.08, 27.33], [0.11, 3.73, 27.34], [-1.55, 4.51, 27.31], [0.8, 5.31, 27.33], [-1.36, 7.14, 26.12], [0.6, 2.68, 26.12], [-2.72, 4.18, 26.12], [1.96, 5.63, 26.12], [-0.42, 4.94, 24.84], [-2.22, 3.0, 24.87], [-0.59, 2.25, 24.84], [-5.38, 13.5, 24.83], [-6.08, 12.05, 24.83], [0.64, 2.65, 23.61], [-1.41, 7.19, 23.6], [1.96, 5.64, 23.67], [-2.71, 4.18, 23.65], [0.09, 3.73, 22.46], [-0.86, 6.14, 22.42], [0.8, 5.32, 22.53], [-1.54, 4.52, 22.53], [-6.86, 10.58, 21.35], [1.08, 4.31, 21.16], [-1.84, 5.5, 21.14], [-1.05, 3.65, 21.12], [0.3, 6.08, 21.04], [-4.49, 5.06, 30.86], [-6.27, 9.26, 30.87], [-2.6, 7.94, 30.79], [-4.01, 15.41, 30.8], [-5.06, 6.31, 30.03], [-5.69, 8.02, 30.03], [-3.99, 7.64, 29.81], [-2.63, 15.72, 29.83], [0.24, 12.81, 28.35], [-3.7, 6.38, 28.6], [-2.9, 16.96, 28.61], [-1.9, 14.66, 28.6], [-4.73, 8.7, 28.61], [-5.86, 8.34, 27.33], [-4.89, 5.99, 27.34], [-2.41, 15.79, 27.31], [-4.2, 7.56, 27.33], [-6.36, 9.39, 26.12], [-0.25, 13.96, 26.12], [-3.57, 15.47, 26.12], [-3.04, 7.89, 26.12], [-5.35, 7.15, 25.01], [-3.11, 14.26, 24.85], [-1.44, 13.59, 24.85], [-2.57, 6.77, 24.85], [-3.3, 5.33, 24.83], [-0.28, 13.9, 23.5], [-6.34, 9.4, 23.54], [-3.12, 7.86, 23.58], [-3.54, 15.51, 23.68], [-4.95, 5.82, 22.12], [-5.87, 8.32, 22.29], [-4.14, 7.47, 22.26], [-2.38, 15.75, 22.5], [0.49, 12.69, 21.37], [-3.51, 6.2, 21.15], [-2.98, 16.75, 21.22], [-2.51, 14.92, 21.01], [-4.74, 8.62, 21.05], [-2.42, 9.57, 30.86], [-4.2, 13.78, 30.87], [-0.53, 12.46, 30.79], [-6.08, 10.89, 30.8], [-2.99, 10.82, 30.03], [-3.62, 12.53, 30.03], [-1.92, 12.15, 29.81], [-4.7, 11.21, 29.83], [-1.83, 8.29, 28.35], [-1.64, 10.9, 28.6], [-4.97, 12.45, 28.61], [-3.97, 10.15, 28.6], [-2.66, 13.22, 28.61], [-3.79, 12.85, 27.33], [-2.82, 10.5, 27.34], [-4.48, 11.28, 27.31], [-2.13, 12.08, 27.33], [-4.29, 13.91, 26.12], [-2.32, 9.45, 26.12], [-5.64, 10.95, 26.12], [-0.97, 12.4, 26.12], [-3.3, 11.67, 25.03], [-5.16, 9.82, 24.82], [-3.54, 9.05, 24.84], [-0.48, 11.26, 24.87], [-1.2, 9.82, 24.84], [-2.38, 9.45, 23.54], [-4.27, 13.95, 23.51], [-1.02, 12.36, 23.64], [-5.59, 10.98, 23.51], [-2.85, 10.49, 22.24], [-3.76, 13.02, 22.08], [-2.24, 12.1, 22.49], [-4.55, 11.34, 22.12], [-1.87, 8.3, 21.33], [-1.57, 11.19, 21.2], [-5.17, 12.64, 21.1], [-3.97, 10.09, 20.95], [-2.13, 12.89, 20.96]], "largest_force_eV_per_A": 0.066}, "notes_on_the_results": {"warnings": ["The joined cell has rearranged, moving an atom of Ni in Ni₃S₂ by 1.7 Å, and another search could end elsewhere.", "The crystals have begun to react or mix, and the values include that. These atoms have lost at least half of their shortest bonds to their own crystal, and are bonded to the other: 1 Ni of Ni₃S₂ (from S to B) and 1 Ni of Ni₃S₂ (from Ni to B)."]}, "run_times": ["structure search with the learned potential PET-MAD and D3 (261 atoms): 709 s on 16 vCPUs (Intel Xeon).", "r²SCAN+rVV10 relaxation of a slab in our DFT code, 5 runs (105 to 261 atoms): 78 to 1,158 s each on 16 vCPUs (AMD EPYC).", "r²SCAN+rVV10 single point of a slab in our DFT code, 2 runs (261 atoms): 352 to 403 s each on 60 vCPUs (Intel Xeon).", "r²SCAN+rVV10 single point of a slab in our DFT code, 3 runs (105 to 156 atoms): 78 to 96 s each on 16 vCPUs (AMD EPYC)."]}